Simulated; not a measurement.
{"formula": "CuAlTe2", "space_group": "Pm", "property": "Bader charges", "method": {"name": "r²SCAN+rVV10, with Bader's analysis of the density", "program": "our DFT code", "known_error": "In our tests on over 100 crystals, our DFT code's and VASP's mean charges of an element differed by 0.01 e in the median, and by about 0.3 e at most, in perchlorates, where our DFT code's match a calculation with all the electrons."}, "notes": ["A Bader charge is not an oxidation state: in a salt it's usually smaller, and in an alloy it also counts how the atoms share the space.", "Our own script averages the atoms' charges, and gives any maximum of the density on a bond between two like atoms of a non-metal or metalloid to those atoms.", "The values leave out spin–orbit coupling.", "The remaining notes are on the crystal's structure and ground state.", "r²SCAN+rVV10 puts Cu's and Ag's filled d levels too high, so such a compound's gap is typically 0.6 to 1.1 eV too narrow, and can close.", "With spin–orbit coupling a gap in r²SCAN+rVV10 is usually too narrow, so it needn't be nearer the real one than the gap without."], "values": {"mean_charges_e": {"Cu": 0.07, "Al": 2.0, "Te": -1.04}, "mean_basin_volumes_Å3": {"Cu": 15.7, "Al": 7.5, "Te": 41.1}}, "structure": {"cell": {"a": 4.091, "b": 4.085, "c": 6.309, "beta": 90.81}, "sites": [["Cu", "1a", 0, 0, 0], ["Al", "1b", 0.4561, 0.5, 0.9987], ["Te", "1a", 0.4845, 0, 0.7301], ["Te", "1b", 0.9565, 0.5, 0.2677]], "relaxed_in": "r²SCAN+rVV10", "starting_structure": "a calculated one from the Alexandria database"}, "ground_state": {"method": "r²SCAN+rVV10", "program": "our DFT code", "energy_above_hull_meV_per_atom": 55, "magnetic_order": "none"}, "notes_on_the_results": {"notes": ["The remaining notes are on the crystal's structure and ground state.", "The crystal lies 55 meV per atom above another structure of this formula, a measured one (COD 1542203) in space group I-42d."]}, "run_times": {"this_property": ["Our DFT code, r²SCAN+rVV10 single point with Bader charges (4 atoms, 360 k-points): 28 s on 4 vCPUs (Intel Xeon)."]}}